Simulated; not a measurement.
{"formula": "ScMgRh4Al2", "space_group": "P4/mmm", "property": "electron–phonon coupling and superconductivity", "method": {"name": "Harmonic phonons and their coupling to the electrons by linear response in r²SCAN, without spin–orbit coupling, and then the isotropic Eliashberg equations, with an assumed μ* of 0.13, the conventional value (arXiv:cond-mat/9604124), which we take at the phonons' root mean square energy", "program": "dft", "known_error": "In our tests on 39 superconductors it gave 0.3 to 5.5 times the measured transition temperature, and typically 1.3 times, on 20 its λ was typically 1.5 times the value inferred from experiment, and a few metals that hardly superconduct, or don't, got transitions of up to 12 K."}, "notes": ["The mesh of phonons stands for a supercell 12 Å wide. The electrons' smearing of 0.4 eV, with which the phonons were calculated, can hide a weak charge-density wave. For the sums over the Fermi surface, the phonons and their coupling were interpolated onto a much denser mesh.", "A transition temperature of zero means that none was found down to 0.1 K."], "values": {"electron_phonon_coupling_lambda": 0.08, "lambda_by_the_element_that_moves": {"Sc": 0.01, "Mg": 0.01, "Rh": 0.05, "Al": 0.02}, "three_lowest_branches_share_of_lambda_percent": 28, "most_strongly_coupled_share_of_the_zone_that_gives_half_of_lambda_percent": 36, "superconducting_temperature_K": 0.0, "superconducting_temperature_at_other_mu_star_K": {"0.10": 0, "0.16": 0}, "superconducting_temperature_anisotropic_K": 0.0, "sommerfeld_coefficient_with_phonon_enhancement_mJ_per_K2_per_mol_of_formula_units": 4.3, "states_of_both_spins_at_fermi_level_per_eV_per_atom": 0.21, "plasma_energy_eV": 4.3, "root_mean_square_fermi_speed_1e6_m_per_s": 0.69, "coupling_weighted_logarithmic_mean_phonon_energy_meV": 21, "coupling_weighted_root_mean_square_phonon_energy_meV": 26, "lambda_times_mean_square_phonon_energy_meV2": 55, "phonon_energy_below_which_half_of_lambda_lies_meV": 20, "highest_phonon_energy_meV": 48}, "structure": {"cell": {"a": 4.322, "c": 6.117}, "sites": [["Sc", "1a", 0, 0, 0], ["Mg", "1d", 0.5, 0.5, 0.5], ["Rh", "4i", 0, 0.5, 0.2537], ["Al", "1b", 0, 0, 0.5], ["Al", "1c", 0.5, 0.5, 0]], "relaxed_in": "r²SCAN", "starting_structure": "a calculated one from the Open Quantum Materials Database"}, "ground_state": {"method": "r²SCAN", "program": "dft", "energy_above_hull_meV_per_atom": 0, "magnetic_order": "none"}, "notes_on_the_results": {"notes": ["With an eighth of the points on the mesh for the Fermi surface, λ comes out 1% higher. The full mesh's density of states is within 3% of the converged one. The phonons' own mesh wasn't refined. At q = (0.5, 0, 0), q = (0.5, 0, 0.5), q = (0.5, 0.5, 0) and q = (0.5, 0.5, 0.5) in the reciprocal axes of the cell that is given, where a distortion would double the primitive cell, the phonons are merely interpolated, so an instability there could be missed."]}, "run_times": {"this_property": ["r²SCAN single point, 2 runs (8 atoms): 8 s (72 k-points) and 17 s (768 k-points) on 4 vCPUs (Intel Xeon).", "r²SCAN relaxation (8 atoms, 360 k-points, 3 steps): 17 s on 4 vCPUs (Intel Xeon).", "r²SCAN DFPT electron–phonon coupling with its ground state, Boltzmann resistivity and Eliashberg equations (8 atoms, 486 k-points, 18-point q-mesh, 9,216-point fine k- and q-mesh): 8.7 min on 60 vCPUs (Intel Xeon).", "Together these used 8.7 vCPU-hours."]}}